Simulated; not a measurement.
{"series": "Co(CO)3(NO)* → Co(CO)2(NO)* + CO* on CoSi₂(111)", "what_changes": "the layer that covers the face", "about": "These values are gathered from the members' own records, and the series may have further members that aren't given here. A pair of members is compared in the methods that have both. The methods disagree on it if two put it in opposite orders, each by more than any stated margin, and it's otherwise too close to tell if one is within that margin. Signs are counted likewise. A percentage is null where the mean size is within the margin. Agreement between methods doesn't show that they're right.", "quantities": [{"quantity": "the top above the free molecule, in eV", "methods_and_checks": ["Plane-wave PAW DFT. rev-vdW-DF2 made the structures and vibrations, from starts that learned potentials proposed, and r²SCAN+rVV10, optB88-vdW and RPBE are single points on those structures. optB88-vdW is close kin to rev-vdW-DF2, so their agreement shows little. RPBE has no dispersion, so it binds large fragments too weakly, to the slab and to each other. A star marks what is adsorbed. Energies are electronic, with no zero-point energy unless they say so. PET-MAD ran with D3 dispersion. A covered cell keeps its whole layer, and no barrier to getting through that is counted. Against 15 barriers of small molecules on Ru, Rh, Ir and NiAl, derived from measurements (three are those of functionals that match molecular beams, one of them RPBE), the mean absolute error was 0.41 eV (46% of the mean size) in rev-vdW-DF2, 0.50 (55%) in r²SCAN+rVV10, 0.35 (39%) in optB88-vdW and 0.16 (18%) in RPBE. On average rev-vdW-DF2 put the 7 from the gas 0.56 eV (77%) too low, the 5 splittings on the surface 0.29 eV (31%) too low and the 3 recombinations 0.28 eV (22%) too high. In rev-vdW-DF2, 29 differences between them of over 0.2 eV (0.87 on average) were 58% off, and 86% had the right sign. So rev-vdW-DF2 missed our pass mark (0.2 eV and 25%, with differences under 50% off and 85% right in sign). RPBE met it. Trends between faces are barely tested. No measured case had a halogen, a precursor or a large ligand, or was on Mo or a silicide. That check is of clean faces. Among spectators only two values were checked, water's binding among O on Ru and CO's barrier to burning among O on Rh (with 0.44 of a layer, against the measured 0.5), and the mean absolute error was 0.18 eV (20% of the mean size) in rev-vdW-DF2, 0.33 (37%) in r²SCAN+rVV10, 0.18 (21%) in optB88-vdW and 0.27 (30%) in RPBE. These are too few for a pass."], "members": [{"member": "none", "note": "The saddle's mode hardly changes the reacting Co–C distance, so it's mainly another motion, such as a turn, a slide or an approach to the slab.", "rev-vdW-DF2": 0.2, "r²SCAN+rVV10": 0.09, "optB88-vdW": 0.11, "RPBE": 1.13}, {"member": "N(CH3)2*, 3 in the cell, or 2.7 a nm²", "note": "Its own record lists doubts.", "rev-vdW-DF2": -0.09, "r²SCAN+rVV10": -0.32, "optB88-vdW": -0.21, "RPBE": 1.94}, {"member": "CO*, 4 in the cell, or 3.6 a nm²", "note": "Its own record lists doubts.", "rev-vdW-DF2": -0.07, "r²SCAN+rVV10": -0.2, "optB88-vdW": -0.18, "RPBE": 1.43}, {"member": "CH3*, 6 in the cell, or 5.4 a nm²", "note": "Its own record lists doubts.", "rev-vdW-DF2": -0.26, "r²SCAN+rVV10": -0.3, "optB88-vdW": -0.52, "RPBE": 1.55}, {"member": "Co*, 6 in the cell, or 5.4 a nm²", "note": "In DFT a rough band between a minimum of the reactants and one of the products showed no saddle above both, so the top is the highest minimum on it. Its own record lists doubts.", "rev-vdW-DF2": -2.74, "r²SCAN+rVV10": -2.98, "optB88-vdW": -2.78, "RPBE": -1.23}, {"member": "I*, 6 in the cell, or 5.4 a nm²", "rev-vdW-DF2": 0.42, "r²SCAN+rVV10": 0.22, "optB88-vdW": 0.38, "RPBE": 2.62}, {"member": "Cl*, 9 in the cell, or 8.1 a nm²", "note": "Its own record lists doubts.", "rev-vdW-DF2": 1.32, "r²SCAN+rVV10": 1.35, "optB88-vdW": 1.09, "RPBE": 1.82}, {"member": "H*, 9 in the cell, or 8.1 a nm²", "note": "Its own record lists doubts. ", "rev-vdW-DF2": 0.2, "r²SCAN+rVV10": 0.04, "optB88-vdW": 0.21, "RPBE": 1.41}, {"member": "Si*, 18 in the cell, or 16.1 a nm²", "rev-vdW-DF2": 0.34, "r²SCAN+rVV10": 0.17, "optB88-vdW": 0.18, "RPBE": 1.64}], "agreement": {"margin": 0.05, "all methods but RPBE": {"on_each_member's_sign": {"agree": 8, "disagree": 0, "too_close_to_tell": 1}, "on_each_pair's_order": {"agree": 31, "disagree": 0, "too_close_to_tell": 5}}, "all methods": {"on_each_member's_sign": {"agree": 5, "disagree": 3, "too_close_to_tell": 1}, "on_each_pair's_order": {"agree": 21, "disagree": 10, "too_close_to_tell": 5}}, "r²SCAN+rVV10 against rev-vdW-DF2": {"on_each_member's_sign": {"agree": 8, "disagree": 0, "too_close_to_tell": 1}, "on_each_pair's_order": {"agree": 32, "disagree": 0, "too_close_to_tell": 4}, "mean_difference": -0.139, "mean_absolute_difference_as_percent_of_the_mean_size": 23.2, "mean_absolute_difference_in_changes_between_members_as_percent_of_their_mean_size": 9.6}, "optB88-vdW against rev-vdW-DF2": {"on_each_member's_sign": {"agree": 9, "disagree": 0}, "on_each_pair's_order": {"agree": 33, "disagree": 0, "too_close_to_tell": 3}, "mean_difference": -0.116, "mean_absolute_difference_as_percent_of_the_mean_size": 18.8, "mean_absolute_difference_in_changes_between_members_as_percent_of_their_mean_size": 9.9}, "RPBE against rev-vdW-DF2": {"on_each_member's_sign": {"agree": 6, "disagree": 3}, "on_each_pair's_order": {"agree": 24, "disagree": 9, "too_close_to_tell": 3}, "mean_difference": 1.44, "mean_absolute_difference_as_percent_of_the_mean_size": 230.3, "mean_absolute_difference_in_changes_between_members_as_percent_of_their_mean_size": 59.3}}}]}